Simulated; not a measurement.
{"material": "amorphous Si₅₆Mg₄₄ oxide", "nominal_atomic_percent": {"Mg": 17.19, "O": 60.94, "Si": 21.88}, "how_its_cells_were_made": "The learned potential PET-MAD-S 1.6 cooled 6 melts of about 100 atoms (starting temperature 3500 to 4200 K) at 77 to 93 K/ps, with its pressure corrected to DFT's, to 45% of their starting temperature, and then to 300 K in a few ps. VASP, in r²SCAN+rVV10 without spin, then relaxed each glass's atoms and volume at 0 K. Springs kept the hot anions from pairing. So fast a quench leaves more disorder than a real glass has, and the composition may really crystallise or unmix.", "cell": "Number 1 of 6. One cell's values scatter about the glass's.", "atoms_in_the_cell": {"Mg": 17, "O": 61, "Si": 22}, "structure": {"method": "A learned potential's quench, last relaxed in r²SCAN+rVV10 by our DFT code.", "cubic_cell_side_angstrom": 10.669, "positions_angstrom": {"Mg": [[7.51, 2.0, 4.54], [8.83, 3.54, 6.79], [7.16, 9.67, 3.23], [3.08, 1.04, 6.98], [8.28, 2.65, 9.78], [10.62, 8.67, 1.43], [8.83, 0.36, 6.94], [1.75, 10.07, 3.35], [5.42, 7.19, 10.31], [3.32, 3.29, 4.77], [1.42, 4.64, 6.47], [1.39, 5.17, 3.45], [8.4, 6.21, 10.33], [5.26, 0.9, 9.83], [7.63, 7.27, 5.63], [0.06, 8.49, 5.21], [7.34, 8.46, 8.44]], "O": [[1.94, 7.06, 10.21], [5.59, 10.07, 4.5], [7.82, 7.93, 3.61], [5.92, 6.75, 2.11], [7.11, 3.53, 5.63], [4.12, 1.92, 8.51], [7.68, 3.05, 2.56], [6.91, 8.84, 6.48], [3.78, 5.72, 1.27], [10.46, 9.4, 3.27], [3.92, 7.6, 6.24], [0.67, 7.21, 7.84], [8.36, 0.46, 3.57], [7.71, 3.84, 8.38], [5.27, 3.71, 1.8], [2.86, 4.49, 8.92], [6.99, 0.78, 6.22], [9.92, 10.26, 5.55], [4.61, 10.06, 6.97], [9.51, 2.0, 7.89], [1.91, 6.13, 5.17], [6.88, 5.82, 4.42], [1.26, 0.81, 7.6], [9.38, 2.51, 5.13], [6.67, 5.78, 6.83], [3.86, 10.62, 0.01], [3.79, 7.24, 3.64], [9.54, 7.18, 5.95], [2.87, 3.94, 2.96], [4.68, 4.6, 5.07], [9.04, 9.67, 8.32], [0.98, 2.85, 9.29], [8.7, 6.78, 8.42], [6.52, 9.91, 1.52], [2.71, 8.75, 8.29], [6.45, 5.65, 9.72], [3.07, 3.22, 0.45], [8.89, 4.02, 0.37], [3.72, 1.3, 4.86], [6.62, 2.0, 0.31], [2.87, 3.24, 6.71], [3.69, 10.44, 2.72], [10.16, 3.77, 2.85], [4.13, 8.23, 1.13], [6.79, 10.31, 9.55], [5.24, 7.98, 8.55], [1.02, 4.78, 0.29], [7.25, 7.96, 10.49], [1.8, 9.49, 1.48], [5.75, 1.52, 3.05], [0.53, 9.11, 9.74], [1.13, 3.58, 4.78], [8.31, 5.64, 2.22], [5.16, 4.22, 7.87], [10.1, 6.97, 0.4], [10.26, 4.93, 7.12], [10.31, 0.84, 9.87], [1.22, 6.63, 2.18], [1.98, 8.76, 4.84], [9.01, 9.7, 0.39], [0.34, 1.21, 3.62]], "Si": [[0.29, 1.6, 8.55], [9.9, 6.5, 7.39], [4.63, 0.55, 3.77], [3.73, 4.11, 1.64], [7.24, 6.55, 3.03], [3.8, 3.43, 8.04], [9.83, 0.05, 4.01], [6.54, 4.93, 8.3], [6.06, 10.15, 6.12], [1.46, 8.02, 9.0], [4.3, 6.98, 2.17], [6.32, 2.49, 1.8], [7.31, 9.54, 0.21], [4.14, 8.53, 7.56], [0.9, 6.35, 0.63], [8.81, 4.1, 1.95], [9.84, 9.98, 9.65], [3.36, 9.73, 1.17], [1.96, 3.82, 10.09], [6.16, 4.8, 5.52], [2.88, 7.41, 5.0], [10.59, 2.76, 4.14]]}}, "density": {"method": "The volume that VASP's r²SCAN+rVV10 gave after the learned potential's quench.", "known_error": "It was 4% from the measured density (root mean square) in 45 oxide glasses and dense films.", "g_per_cm3": 2.74}, "thermal_conductivity": {"method": "Calculated by the harmonic theory of Allen and Feldman, in r²SCAN+rVV10 without spin, by our plane-wave PAW DFT code. That relaxed the cell's atoms again at its volume, to 0.003 eV/Å, and found its force constants by perturbation theory, at 500 eV and Γ. They were interpolated to 4×4×4 wavevectors, with the long-ranged forces of the Born charges. A mode's diffusivity sums its couplings to the others by the heat flux, and we gave that sum's delta function a Gaussian's standard deviation of 1.4 meV, which is four spacings of the lower half of the modes. The modes have Bose–Einstein statistics, and the structure is frozen at every temperature. Anharmonicity, the long free paths of sound waves, any electrons' heat and a film's interfaces are left out.", "known_error": "It usually reads low, and it failed its check on films. For about 55 bulk oxide glasses at room temperature, it gave a median 0.8 of the measured value, and 0.65 to 1.1 for eight in ten. About a quarter of those were measured as diffusivities, which we multiplied by our own heat capacities. For 19 oxide and nitride films the median was 0.8 too, but that range was 0.5 to 1.6, and it predicted the changes between one laboratory's films no better than assuming none. In–Zn and In–Ga–Zn oxides read 0.45 to 0.75, and no oxide of Hf or Zr could be checked. Other temperatures are nearly unchecked, and the cold values can be much lower still, as Si₃N₄'s was at 100 K.", "at_300_k_w_per_m_k": 1.04, "along_x_y_and_z_at_300_k_w_per_m_k": [1.11, 0.996, 0.999], "by_temperature_w_per_m_k": {"100 K": 0.495, "150 K": 0.712, "200 K": 0.86, "250 K": 0.962, "300 K": 1.04, "400 K": 1.13, "500 K": 1.19, "600 K": 1.22}}, "dielectric_response": {"method": "Perturbation theory in r²SCAN+rVV10 by our DFT code, on a shifted 2×2×2 mesh, with the ions' part from the harmonic modes at Γ. One soft mode can dominate that part in a cell.", "known_error": "These weren't themselves checked against measurements. In 356 oxide cells both constants were a median 2% above those of a method in VASP, whose static constant erred by about 25% against measured oxides. That one was 1.6 to 1.8 times too high for five of nine films with much La or Zr, and only 0.4 to 0.6 of the four highest measured constants, those of Nb₂O₅, SrTa₂O₆, LaLuO₃ and a bismuth borate.", "electronic_dielectric_constant": 2.53, "static_dielectric_constant": 6.91, "mean_born_charges_e": {"Mg": 2.05, "O": -1.69, "Si": 3.11}}, "run_times": ["r²SCAN+rVV10 relaxation, perturbation theory with a field and Allen–Feldman sums in our DFT code (100 atoms): 388 s on 16 vCPUs (AMD EPYC)."]}